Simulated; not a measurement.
{"formula": "Cs2Cd3ZnF12", "space_group": "R-3m", "property": "magnetic ground state among collinear orders", "method": {"name": "r²SCAN", "program": "dft", "known_error": "On oxides and halides that come out as metals without a U in our tests, it told rightly whether a magnet has a net moment or is an antiferromagnet in 25 of 44, and gave moments to 32 of 38 that have no magnetic order. Its competing phases and elements may have used any of our builds. Put on one zero, their energies agreed within 0.13 meV per atom in nine of ten, but about one magnetic run in fifty ended in another state."}, "notes": ["The moments are spins alone, and a site's is that within a sphere whose radius is about 0.4 of its atom's shortest bond.", "A label such as F1 counts that element's sites, in the structure's order.", "Without a U, r²SCAN can turn an insulating oxide or halide with moments into a metal.", "r²SCAN can give a metal moments that are too large, or that the real one lacks, and can choose the wrong order."], "caution": "Some of these results are doubtful; see the notes after them.", "values": {"magnetic_order": "ferromagnetic", "kind_of_order_is_decided_in_this_method": true, "net_moment_μB_per_formula_unit": 2.0, "magnetisation_T": 0.071, "site_moments_μB": {"Cd": 0.11, "Zn": 0.26, "F1": 0.13, "F2": 0.12}, "spin_polarisation_at_fermi_level_percent": -94, "whole_band_gap_of_the_insulating_spin_eV": 5.2, "list_of_orders": [{"order": "parallel spins", "energy_meV_per_magnetic_atom": 0}, {"order": "spins opposed in 1/6 of the Zn–Zn pairs at 7.71 Å", "energy_meV_per_magnetic_atom": 13.4}, {"order": "spins opposed in 1/3 of the Zn–Zn pairs at 7.71 Å", "energy_meV_per_magnetic_atom": 25}, {"order": "spins opposed in 2/3 of the Zn–Zn pairs at 7.71 Å", "energy_meV_per_magnetic_atom": 40}, {"order": "spins opposed in all of the Zn–Zn pairs at 7.71 Å", "energy_meV_per_magnetic_atom": 53}]}, "structure": {"cell": {"a": 7.761, "c": 18.816}, "sites": [["Cs", "6c", 0, 0, 0.3614], ["Cd", "9d", 0.5, 0, 0.5], ["Zn", "3a", 0, 0, 0], ["F", "18h", 0.1193, 0.8807, 0.9432], ["F", "18h", 0.1327, 0.8673, 0.2035]], "relaxed_in": "r²SCAN", "starting_structure": "a calculated one from the Alexandria database"}, "ground_state": {"method": "r²SCAN", "program": "dft", "energy_above_hull_meV_per_atom": 40}, "notes_on_the_results": {"notes": ["By their coarse meshes of k-points, the list's energies can be several meV off.", "The polarisation is averaged over about 0.1 eV, and is negative since it favours the minority spin.", "This is the lowest state found from eight collinear starts. The list's distances and energies, per Zn, are from rougher runs with fewer k-points, on the structure relaxed from parallel spins. With the two compared states relaxed and with the full k-points, the best other state of short period (spins opposed in 1/3 of the pairs at 7.71 Å) lies 22 meV per Zn higher. An order that turns over less often, as with two layers up and two down, or unevenly, as with one spin in four, lies closer to parallel spins, at +11.9 meV per Zn with the full k-points, but isn't counted as the best other state. The list leaves out the state without moments, which lies at +77.", "The Zn ions lie on a symmetry axis and, by a rough count from the net moment, may have their d level partly filled. Uniform strains that split it led to no clearly lower state, but no run started from a Jahn–Teller distortion that alternates from ion to ion. So r²SCAN could have missed a gap that needs such a distortion, or an order of the orbitals or charges.", "The ground state's Fermi level lies about 0.5 eV below a gap of about 4.5 eV, with 2 holes between them for every 18 atoms. It is a half-metal, with its gap in the majority spin. The polarisation's average reaches an edge of that gap, so the polarisation isn't a half-metal's 100% in the other spin, and the crystal may only be near one."]}}